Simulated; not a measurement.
{"formula": "NaAcTe2O8", "space_group": "I-4", "property": "spin–orbit splittings at the band edges", "method": {"name": "r²SCAN with spin–orbit coupling", "program": "dft", "known_error": "In our tests on 11 semiconductors with no atom heavier than tellurium, r²SCAN's split-off energies were typically 5% under the measured ones (in Carrier and Wei, arXiv:cond-mat/0403409), while its gaps are usually too narrow, and its spin splittings have had only one test against measurement (Sakano et al., arXiv:1205.3005)."}, "notes": ["The bands, and so the gap, were made self-consistent with spin–orbit coupling, with no atom moved.", "Coordinates of k are in the reciprocal axes of the conventional cell.", "The remaining notes are on the crystal's structure and ground state.", "The gap in r²SCAN is typically 20 to 30% too narrow, by our tests."], "values": {"r²SCAN_gap_without_the_coupling_eV": 3.1, "r²SCAN_gap_with_the_coupling_eV": 3.05, "valence_top_at": "near k = (0.1, 0.26, 0.99)", "conduction_bottom_at": "Γ", "valence_spin_splitting_meV": 91, "conduction_spin_splitting_meV": 0, "conduction_spin_splitting_coefficient_α_eV_Å": "under 0.05"}, "structure": {"cell": {"a": 5.488, "c": 11.826}, "sites": [["Na", "2a", 0, 0, 0], ["Ac", "2c", 0, 0.5, 0.25], ["Te", "2b", 0, 0, 0.5], ["Te", "2d", 0, 0.5, 0.75], ["O", "8g", 0.1525, 0.2329, 0.4156], ["O", "8g", 0.1499, 0.7382, 0.8323]], "relaxed_in": "r²SCAN", "starting_structure": "a calculated one from the Alexandria database"}, "ground_state": {"method": "r²SCAN", "program": "dft", "energy_above_hull_meV_per_atom": 66, "magnetic_order": "none"}, "notes_on_the_results": {"notes": ["Without the coupling, neither edge is a threefold level that lies clear of the other bands, so no split-off energy is given.", "Spins at the valence edge: the band's two branches lie 91 meV apart. The edge is a valley away from the k-points at which time reversal makes them meet, so it has no linear coefficient.", "Spins at the conduction edge: the band's two branches lie within 1 meV of each other. Near Γ they have no splitting that is linear in k, or one with a coefficient under 0.05 eV Å."]}, "run_times": {"this_property": ["r²SCAN+SOC single point with band energies (12 atoms, 75 k-points, with a search for the band edges over many further k-points): 2.6 min on 16 vCPUs (Intel Xeon)."]}}